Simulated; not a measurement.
{"formula": "SrCr2O7", "space_group": "P4_2/nmc", "property": "elastic stiffness", "method": {"name": "r²SCAN, from the stresses under small strains with the atoms relaxed, at 0 K", "program": "dft", "known_error": "In our tests of r²SCAN on semiconductors and insulators without moments, the bulk modulus was typically 6% from the measured one (167 crystals), and the shear modulus 4%, mostly too high (57)."}, "notes": ["The remaining notes are on the crystal's structure and ground state.", "In a chromate or an alkali metal's vanadate, the gap in r²SCAN can be too wide, as four were by 15 to 23% in our tests."], "caution": "Some of these results are doubtful; see the notes after them.", "values": {"bulk_modulus_GPa": null, "shear_modulus_GPa": null, "young_modulus_GPa": null, "poisson_ratio": null, "elastically_stable": null, "elastic_constants_GPa": null, "density_g_per_cm3": 3.38}, "structure": {"origin_choice": 2, "cell": {"a": 11.153, "c": 9.598}, "sites": [["Sr", "8f", 0.0509, 0.9491, 0.25], ["Cr", "8g", 0.25, 0.1115, 0.517], ["Cr", "8g", 0.25, 0.6005, 0.9471], ["O", "4c", 0.75, 0.25, 0.1064], ["O", "4d", 0.25, 0.25, 0.4302], ["O", "8g", 0.25, 0.0059, 0.3988], ["O", "8g", 0.25, 0.5983, 0.1172], ["O", "16h", 0.0356, 0.6319, 0.6101], ["O", "16h", 0.1053, 0.1336, 0.1134]], "relaxed_in": "r²SCAN", "starting_structure": "a measured one from the Crystallography Open Database"}, "ground_state": {"method": "r²SCAN", "program": "dft", "energy_above_hull_meV_per_atom": 0, "magnetic_order": "none"}, "notes_on_the_results": {"notes": ["A strain of about 1% moves atoms by up to 0.28 Å, too far for the stresses to be taken as linear in it, so there are no reliable elastic constants. The crystal is very soft along that motion, or unstable. Atoms of the site O1, counting that element's sites in the structure's order, move furthest, one of them roughly along a, under the strain ε₂ = −1%, ε₅ = +1.5% (x along a and y in the plane of a and b).", "A linear fit to the stresses all the same gives, in GPa, C₁₁ = 74.0, C₁₂ = 19.2, C₁₃ = 28.3, C₃₃ = 53.0, C₄₄ = 10.5, C₆₆ = 15.7 (atoms relaxed under strains of about 1%, x along a and y in the plane of a and b). Hill's mean of those gives a bulk modulus of 39.0 GPa and a shear modulus of 14.7 GPa. These numbers may be far off, and don't count as results."]}, "run_times": {"this_property": ["r²SCAN relaxation in a fixed cell for the elastic constants, 3 runs (80 atoms, 3×3×3 k-mesh): from 75 s (6 steps) to 3.0 min (9 steps) on 16 vCPUs (AMD EPYC), summing to 5.8 min.", "r²SCAN relaxation in a fixed cell for the elastic constants (80 atoms, 3×3×3 k-mesh, 9 steps): 8 s on one H100 GPU.", "Together these used 93 vCPU-minutes and 8 s of an H100."]}}